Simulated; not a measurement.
{"formula": "Ca3P2", "space_group": "Ia-3", "property": "effective masses", "method": {"name": "r²SCAN+rVV10 without spin–orbit coupling or phonons, as the bare bands' conductivity masses, averaged over each edge's carriers at 300 K", "program": "The DFT code and BoltzTraP2 26.3.1", "known_error": "We have no test on bands as narrow as its holes', whose masses depend strongly on the functional, and whose real carriers often hop as small polarons, while in our tests the electrons' masses of 12 semiconductors were 8% off HSE06's."}, "notes": ["The distance to the next band is the least at one k-point, among the states within 0.1 eV of the edge.", "A density-of-states mass gives the effective density of states at 300 K, and can lie under the conductivity mass where a band isn't parabolic.", "The remaining notes are on the crystal's structure and ground state.", "The gap in r²SCAN+rVV10 is typically 20 to 30% too narrow, by our tests."], "caution": "The crystal's structure or ground state is in some doubt; see the notes after the results.", "values": {"electron_mass_mₑ": 0.91, "electron_density_of_states_mass_mₑ": 1.5, "effective_density_of_conduction_states_at_300_K_per_cm3": 4.5e+19, "conduction_bottom_at": "Γ", "distance_to_the_next_conduction_band_eV": 0.0, "hole_mass_mₑ": 23, "hole_density_of_states_mass_mₑ": 21, "effective_density_of_valence_states_at_300_K_per_cm3": 2.3e+21, "valence_top_at": "H", "distance_to_the_next_valence_band_eV": 0.0}, "structure": {"cell": {"a": 13.36}, "sites": [["Ca", "48e", 0.0977, 0.1384, 0.632], ["P", "8a", 0, 0, 0], ["P", "24d", 0.2846, 0, 0.25]], "relaxed_in": "r²SCAN+rVV10", "starting_structure": "a guess, made by putting other elements into another crystal's structure, and relaxing or resizing it with learned potentials"}, "ground_state": {"method": "r²SCAN+rVV10", "program": "dft", "energy_above_hull_meV_per_atom": 29, "magnetic_order": "none"}, "notes_on_the_results": {"notes": ["Two bands meet at the conduction bottom, to within 5 meV.", "Three bands meet at the valence top, to within 5 meV.", "The remaining notes are on the crystal's structure and ground state.", "The crystal lies 29 meV per atom above another structure of this formula, one from OQMD in space group C2/m."]}, "run_times": {"this_property": ["r²SCAN+rVV10 single point with band energies, 5 runs (40 atoms, 2×2×2 k-mesh): from 9 s (bands at 8 k-points) to 3.6 min (bands at 320 k-points) on 16 vCPUs, summing to 8.9 min.", "BoltzTraP2, band interpolation and Boltzmann transport (40 atoms, 33 bands, 124 irreducible k-points): 7 s on 4 vCPUs (AMD EPYC).", "Together these used 2.4 vCPU-hours."]}}